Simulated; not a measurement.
{"formula": "KBaGaTe3", "space_group": "Cmcm", "property": "relaxed structure and formation energy", "method": {"name": "r²SCAN+rVV10", "program": "dft"}, "notes": ["A learned potential took the relaxation's first steps, and DFT finished it. No distortion of lower symmetry was looked for, except any that an order of spins or orbitals brings, so the crystal may be unstable against one.", "The values with spin–orbit coupling rest on a further run, with no atom moved. All the others leave it out.", "The hull is built from a list of measured and predicted phases of these elements, in the same method. Most of those were relaxed by a learned potential and then loosely by DFT, which in a few left the potential's cell as it was.", "A label such as Te1 counts that element's sites, in the structure's order.", "The formation energy is relative to bcc K, bcc Ba, α-Ga and trigonal Te.", "Our list of phases has no other structure of this formula, so none was compared.", "Without spin–orbit coupling, a narrow gap in r²SCAN+rVV10 of a compound of Sb, Te, Hg or Tl can be too wide as well as too narrow."], "caution": "Some of these results are doubtful; see the notes after them.", "values": {"formation_energy_eV_per_atom": -1.189, "energy_above_hull_meV_per_atom": 75, "cohesive_energy_eV_per_atom": 3.47, "band_gap_eV": 0.67, "gap_is_direct": true, "least_direct_gap_eV": 0.67, "density_g_per_cm3": 4.56, "volume_Å3_per_atom": 38.15, "magnetic_order": "none", "formation_energy_with_spin_orbit_eV_per_atom": -1.184, "band_gap_with_spin_orbit_eV": 0.63, "least_direct_gap_with_spin_orbit_eV": 0.63, "dimensions_of_bonding": 3, "is_polar": false, "nearest_neighbours_Å": {"Ga–Te": 2.58, "Ba–Te": 3.45, "K–Te": 3.54}, "neighbours": {"K": "6 Te (4 at 3.54 and 2 at 3.57 Å) [KTe₆ trigonal prism]", "Ba": "6 Te at 3.45 Å [BaTe₆ octahedron, angles 80 to 100°]", "Ga": "4 Te (2 at 2.58 and 2 at 2.84 Å) [GaTe₄ tetrahedron, angles 107 to 114°]", "Te1": "2 Ga at 2.84 Å (107° apart), 2 Ba at 3.45 Å and 2 K at 3.57 Å", "Te2": "1 Ga at 2.58 Å, 2 Ba at 3.45 Å and 2 K at 3.54 Å"}, "shortest_distances_of_other_pairs_Å": {"K–Ga": 3.8}, "lowest_mixture_of_other_formulas": [{"formula": "KGaTe2", "space_group": "I4/mcm", "share_of_atoms": 0.667, "formation_energy_eV_per_atom": -0.839, "structure_is_by_analogy": true}, {"formula": "BaTe", "space_group": "Fm-3m", "share_of_atoms": 0.333, "formation_energy_eV_per_atom": -2.114, "structure_is_from": "the Materials Project"}], "energy_above_that_mixture_meV_per_atom": 75}, "structure": {"cell": {"a": 4.573, "b": 14.918, "c": 13.42}, "sites": [["K", "4c", 0, 0.2626, 0.25], ["Ba", "4a", 0, 0, 0], ["Ga", "4c", 0, 0.5594, 0.25], ["Te", "4c", 0, 0.9467, 0.25], ["Te", "8f", 0, 0.3458, 0.5888]], "relaxed_in": "r²SCAN+rVV10", "before_relaxation": {"source": "a calculated one from the Open Quantum Materials Database", "space_group": "Cmcm", "cell": {"a": 4.634, "b": 15.638, "c": 13.627}, "sites": [["K", "4c", 0, 0.2554, 0.25], ["Ba", "4a", 0, 0, 0], ["Ga", "4c", 0, 0.5522, 0.25], ["Te", "4c", 0, 0.9433, 0.25], ["Te", "8f", 0, 0.3547, 0.5908]]}}, "notes_on_the_results": {"notes": ["With a gap as narrow as this crystal's, r²SCAN+rVV10 can put the wrong valley lowest, as it does in Ge.", "Through its 6 Te, Ba shares edges with 2 Ba and 4 Ga, and corners with 2 Ba (Ba–Te–Ba 153°). Through its 4 Te, Ga shares edges with 4 Ba, and corners with 2 Ga (Ga–Te–Ga 107°). That count leaves out K.", "No moments survive from a start with parallel spins.", "The band gap is direct, at Γ."], "on_the_method": {"known_error": "On compounds with a large volume per atom in our tests, it missed measured formation enthalpies by 0.06 eV per atom and volumes by 1.7% on average. Its competing phases and elements may have used any of our builds. Put on one zero, their energies agreed within 0.13 meV per atom in nine of ten, but about one magnetic run in fifty ended in another state."}}, "run_times": {"relaxation_and_ground_state": ["The learned potential PET-MAD, first guess at the structure, which DFT may not use (12 atoms): 16 s on 4 vCPUs (AMD EPYC).", "r²SCAN+rVV10 single point, 2 runs (12 atoms, 24 k-points): 16 s and 32 s (spin-polarised) on 4 vCPUs (Intel Xeon).", "r²SCAN+rVV10 relaxation, 2 runs (12 atoms): 12 s (96 k-points, 2 steps) and 33 s (81 k-points, 8 steps) on 16 vCPUs (Intel Xeon).", "r²SCAN+rVV10 single point with band energies (12 atoms, 81 k-points, bands at 82 k-points): 17 s on 16 vCPUs (Intel Xeon).", "r²SCAN+rVV10 single point with band energies (12 atoms, 81 k-points, bands at 4 k-points): 30 s on 4 vCPUs (Intel Xeon).", "r²SCAN+rVV10+SOC single point with band energies (12 atoms, 24 k-points, bands at 8 k-points): 16 s on 16 vCPUs (Intel Xeon).", "Together these used 27 vCPU-minutes."]}}